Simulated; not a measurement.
{"formula": "CoBe", "space_group": "Pm-3m", "property": "relaxed structure and formation energy", "method": {"name": "r²SCAN", "program": "dft", "known_error": "On magnetic metals in our tests, it missed measured formation enthalpies by 0.08 eV per atom and volumes by 2% on average. Its competing phases and elements may have used one too. Put on one zero, their energies agreed within 0.13 meV per atom in nine of ten, but about one magnetic run in fifty ended in another state."}, "notes": ["A learned potential took the relaxation's first steps, and DFT finished it. No distortion of lower symmetry was looked for, except any that an order of spins or orbitals brings, so the crystal may be unstable against one.", "The hull is built from a list of measured and predicted phases of these elements, in the same method. Most of those were relaxed by a learned potential and then loosely by DFT, which in a few left the potential's cell as it was.", "In our tests the cohesive energies of 22 transition metals missed by 0.4 eV per atom on average, and a compound carries its elements' errors in proportion.", "The states at the Fermi level are averaged over about 0.1 eV.", "The formation energy is relative to ferromagnetic fcc Co (lower in r²SCAN than its usual form) and hcp Be.", "Our list of phases has no other structure of this formula, so none was compared.", "r²SCAN puts the magnetic metals Cr, Fe and Co too low in energy beside many of their compounds, so one that has been made can seem unstable, most of all where that element is among its competing phases. In our tests, the formation energies of CoSb, Co₂P, Zr₂Co, HfCo₂, FeGe, FeSi and Cr₃Si lay about 0.1 to 0.2 eV per atom above measured ones, but those of Pt's alloys with Cr or Fe (CrPt₃, FePt, FePt₃ and Fe₃Pt) lay about as far below.", "r²SCAN can give a metal moments that are too large, or that the real one lacks, and can choose the wrong order."], "caution": "Some of these results are doubtful; see the notes after them.", "values": {"formation_energy_eV_per_atom": -0.175, "energy_above_hull_meV_per_atom": 4, "cohesive_energy_eV_per_atom": 4.44, "band_gap_eV": 0.0, "states_at_fermi_level_per_eV_per_atom": 0.85, "unenhanced_sommerfeld_coefficient_mJ_per_K2_per_mol_of_atoms": 2.0, "density_g_per_cm3": 6.62, "volume_Å3_per_atom": 8.52, "magnetic_order": "ferromagnetic", "kind_of_order_is_decided_in_this_method": false, "net_moment_μB_per_formula_unit": 0.45, "dimensions_of_bonding": 3, "is_polar": false, "nearest_neighbours_Å": {"Co–Be": 2.23}, "neighbours": {"Co": "8 Be at 2.23 Å and 6 Co at 2.57 Å", "Be": "8 Co at 2.23 Å and 6 Be at 2.57 Å"}, "lowest_mixture_of_other_formulas": [{"formula": "Co5Be7", "space_group": "Immm", "share_of_atoms": 0.857, "formation_energy_eV_per_atom": -0.209, "structure_is_by_analogy": true}, {"formula": "Co", "share_of_atoms": 0.143}], "energy_above_that_mixture_meV_per_atom": 4}, "measured": ["Measured at an unlisted temperature: a = 2.606 Å (Wyckoff, Crystal Structures, volume 1, 1963; COD 9008806). The relaxed volume is 3.8% smaller.", "Measured: density 6.307 g/cm³ (X-ray density).", "Measured: volume 8.85 Å³/atom (diffraction)."], "structure": {"cell": {"a": 2.573}, "sites": [["Co", "1a", 0, 0, 0], ["Be", "1b", 0.5, 0.5, 0.5]], "relaxed_in": "r²SCAN", "before_relaxation": {"source": "a measured one from the Crystallography Open Database", "space_group": "Pm-3m", "cell": {"a": 2.606}, "sites": [["Co", "1a", 0, 0, 0], ["Be", "1b", 0.5, 0.5, 0.5]]}}, "notes_on_the_results": {"notes": ["The relaxed crystal is itself among the listed phases, one from the Materials Project, and the Materials Project or the COD lists a sample in its space group.", "The magnetic order is undecided, since the lowest states are too close to rank with confidence."]}, "run_times": {"relaxation_and_ground_state": ["r²SCAN single point, 13 runs: from 3 s (2 atoms, 4,394 k-points, light settings) to 45 s (8 atoms, 4,096 k-points, spin-polarised) on 4 vCPUs, summing to 2.6 min.", "r²SCAN single point (8 atoms, 4,096 k-points, spin-polarised): 12 s on 16 vCPUs (AMD EPYC).", "r²SCAN relaxation, 6 runs (spin-polarised): from 6 s (4 atoms, 980 k-points, 5 steps) to 25 s (8 atoms, 588 k-points, 7 steps) on 4 vCPUs, summing to 86 s.", "r²SCAN relaxation (8 atoms, 4,096 k-points, spin-polarised, 5 steps): 5 s on one H100 GPU.", "r²SCAN relaxation (4 atoms, 8,192 k-points, spin-polarised, 5 steps): 8 s on 16 vCPUs (AMD EPYC).", "r²SCAN single point with band energies (2 atoms, 16,384 k-points, bands at 385 k-points, spin-polarised): 13 s on 4 vCPUs (Intel Xeon Platinum 8488C).", "Together these used 22 vCPU-minutes and 5 s of an H100."]}}